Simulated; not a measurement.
{"formula": "Bi2Se3", "space_group": "R-3m", "property": "doping limits", "method": {"name": "r²SCAN+rVV10 supercells of the charged native defects, at one k-point, corrected for their size, and set against HSE06's band edges, with the energies of some that come near setting a limit from a larger supercell of 95 atoms", "program": "VASP 6.6.1, with our DFT code for the band edges and the permittivity, and pydefect 0.10.1 for the correction", "known_error": "Where two crystals' limits differed by 0.75 eV or more, the one with the lower value had reached the higher measured carrier density in 26 of 26 p-type pairs, mostly against three oxides, and 36 of 47 n-type ones, and in wide gaps the limits can be too hopeful by 0.7 eV or more."}, "notes": ["The limits are from vacancies of Bi and Se; interstitial Bi and Se; the antisites Se on Bi and Bi on Se. Net charges are in brackets, with any spin. With its electrons paired, each is taken at its usual charges. Unpaired electrons are tried where one of those states has a level for them. A listed state needn't be the defect's stable one anywhere in the gap, and at a high charge may include carriers that the host traps beside it. The supercell has 50 atoms, and its images lie 11.0 Å apart. There, at one mean-value k-point, away from Γ, VASP relaxed 24 defect structures with PBEsol, and then, with r²SCAN+rVV10, each defect's best at each charge that it held. A relaxation stops, often at its first step in the second functional, once it is predicted to gain under 4 meV more in the first or 8 meV in the second, and that gain is counted. One that runs out of steps may have up to 50 meV left. The size correction (after Kumagai and Oba) uses a static permittivity of 14 to 81 by axis.", "A limit is the Fermi level at which the first of these native defects costs nothing, and says nothing of whether a dopant dissolves or is shallow.", "The remaining notes are on the crystal's structure and ground state.", "Without spin–orbit coupling, the gap in r²SCAN+rVV10 of a compound of Pb, Bi or Po can be far wider than the real one, as it is in PbTe and Bi₂Te₃.", "With spin–orbit coupling a gap in r²SCAN+rVV10 is usually too narrow, so it needn't be nearer the real one than the gap without."], "structure": {"cell": {"a": 4.144, "c": 29.345}, "sites": [["Bi", "6c", 0, 0, 0.3992], ["Se", "3a", 0, 0, 0], ["Se", "6c", 0, 0, 0.2145]], "relaxed_in": "r²SCAN+rVV10", "starting_structure": "a measured one from the Crystallography Open Database"}, "values": {"host_band_gap_eV": 0.82, "p_type_limit_above_valence_band_eV": -0.11, "n_type_limit_below_conduction_band_eV": -0.31, "growth_for_these_limits": "the best for each doping"}, "ground_state": {"method": "r²SCAN+rVV10", "program": "our DFT code", "energy_above_hull_meV_per_atom": 0, "magnetic_order": "none"}, "notes_on_the_results": {"notes": ["Aligned by the mean electrostatic potential, HSE06's valence-band top lies 0.16 eV below r²SCAN+rVV10's, and its conduction-band bottom 0.06 eV above r²SCAN+rVV10's, whose gap is 0.61 eV with the supercell's settings. Spin–orbit coupling is left out, and may narrow that gap by up to about 1 eV. The chemical potentials are bounded by the crystal's competing phases, calculated in our DFT code with r²SCAN+rVV10 at 0 K. Any lower form of its own formula is ignored.", "With r²SCAN+rVV10, VASP also relaxed the defects that come within 0.2 eV of setting a limit in a larger supercell, of 95 atoms whose images lie 14.3 Å apart, and corrected them likewise. That changed their energies by +0.14 eV for interstitial Bi (3+), +0.17 eV for the Se vacancy (2+), +0.16 eV for the Bi vacancy (3−) and +0.06 eV for Bi on Se (−). The results include those changes, while the structures and the other defects' energies are the first cell's. The first cell alone gave a p-type limit of −0.06 eV and an n-type limit of −0.26 eV. In our tests, doubling the cell once more moved such defects' pinning levels by 0.03 eV on average, either way, and by 0.16 at most.", "p-type limit: −0.11 eV, counted from the valence-band top into the gap, and so inside the band. Only with the Fermi level there would interstitial Bi (3+) cost nothing. By HSE06's edges that is too near the edge to tell whether p-type doping is hindered. This is in the growth that favours p-type doping most, with chemical potentials, counted from the elements at 0 K, of −1.10 eV for Bi and 0.00 eV for Se, in equilibrium with elemental Se.", "In that growth, with the Fermi level at the valence-band top, the formation energies, in the order in which the donors would pin it, are 0.32 eV for interstitial Bi (3+), 0.71 eV for the Se vacancy (2+), 1.82 eV for interstitial Bi (5+) and 0.58 eV for Se on Bi (+). Where a defect costs more at a greater charge, by these energies it never takes that charge with the Fermi level in the gap. Interstitial Bi (3+) has 6 Se at 2.86 Å and 2 Bi at 3.45 Å.", "n-type limit: −0.31 eV, counted from the conduction-band bottom into the gap, and so inside the band. Only with the Fermi level there would the Bi vacancy (3−) and Bi on Se (−) cost nothing. This is in the growth that favours n-type doping most, with chemical potentials, counted from the elements at 0 K, of −0.03 eV for Bi and −0.71 eV for Se.", "In that growth, with the Fermi level at the conduction-band bottom, the formation energies, in the order in which the acceptors would pin it, are 0.94 eV for the Bi vacancy (3−), 0.31 eV for Bi on Se (−) and 2.78 eV for interstitial Se (2−). Around the Bi vacancy (3−), its 6 nearest Se (at first 2.85 to 3.08 Å away) move by under 0.05 Å on average.", "Interstitial Bi (4+) is left out, since it doesn't hold that charge here, and takes electrons from the valence band or from distant atoms. The Se vacancy (2−), the Se vacancy (−) and interstitial Se (−) are left out, since each doesn't hold that charge here, and gives electrons to the conduction band or to distant atoms. Whether a defect holds a charge was tested only in PBEsol or r²SCAN, so a state that is left out might be held with the Fermi level between r²SCAN's band edge and HSE06's. Both limits lie beyond r²SCAN's own band edges, so such a state could pin the Fermi level sooner. A hole or an electron in a wide orbital that is made of a band's own states is taken to move with that band's edge from r²SCAN to HSE06. The formation energies above include that change, which is 0.32 eV for interstitial Bi (5+)."]}, "run_times": {"this_property": ["Our DFT code, r²SCAN single point, 2 runs (5 atoms): 5 s (100 k-points) and 8 s (338 k-points) on 4 vCPUs (AMD EPYC).", "Our DFT code, r²SCAN single point with band energies, 3 runs (5 atoms): from 4 s (121 k-points, bands at 4 k-points) to 13 s (200 k-points, bands at 104 k-points) on 4 vCPUs (AMD EPYC), summing to 25 s.", "Our DFT code, HSE06 single point with band energies (5 atoms, 121 k-points, bands at 4 k-points): 66 s on 16 vCPUs (AMD EPYC).", "Our DFT code, r²SCAN DFPT Γ-point phonons, permittivity and Born charges with their ground state (5 atoms, 338 k-points, further k-points of its own for the field's response): 59 s on 16 vCPUs (AMD EPYC).", "pydefect, finite-size charge corrections, 35 runs: 2 to 3 s each on 4 vCPUs, summing to 86 s.", "Its runs, timed or not, include those on the perfect crystal, and any on an element, but not those behind its hull of competing phases."]}}